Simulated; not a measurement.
{"formula": "Na4Al3Si3O12I", "space_group": "P-43n", "property": "second-order optical susceptibility", "method": {"name": "r²SCAN perturbation theory to third order, for the electrons at low frequency with the ions held", "program": "The DFT code, with our own scripts for the figures over directions", "known_error": "In our tests on 17 crystals with gaps over 1.5 eV in r²SCAN, a main entry was typically 15% from the one measured with infrared light and at worst 3 times it, in NaNO₂, and small entries were far rougher."}, "notes": ["The response has local fields but no excitons, and keeps r²SCAN's own gap, which is about 4.8 eV on its k-mesh, though a mesh can miss the band edges.", "d is half of χ⁽²⁾, in Voigt's notation with x, y and z along a, b and c. Symmetry, and Kleinman's at low frequency, gives the entries that aren't listed, and all change sign in the inverted crystal.", "A powder's d is Kurtz and Perry's root mean square over orientations, which ignores phase matching. The largest d is a size, without its sign.", "A direction in square brackets is a lattice vector's.", "The values leave out spin–orbit coupling.", "The remaining notes are on the crystal's structure and ground state.", "The gap in r²SCAN is typically 20 to 30% too narrow, by our tests.", "With spin–orbit coupling a gap in r²SCAN is usually too narrow, so it needn't be nearer the real one than the gap without."], "caution": "The crystal's structure or ground state is in some doubt; see the notes after the results.", "structure": {"cell": {"a": 9.007}, "sites": [["Na", "8e", 0.199, 0.199, 0.199], ["Al", "6c", 0.25, 0.5, 0], ["Si", "6d", 0.25, 0, 0.5], ["O", "24i", 0.0519, 0.3584, 0.6514], ["I", "2a", 0, 0, 0]], "relaxed_in": "r²SCAN", "starting_structure": "a measured one from the Crystallography Open Database"}, "values": {"powder_d_pm_per_V": 0.32, "largest_d_with_pump_and_harmonic_polarised_alike_pm_per_V": 0.44, "light_polarised_for_that_d": "along [111]", "d_pm_per_V": {"d14": 0.38}, "refractive_index": 1.533, "miller_ratio_pm_per_V": 0.131}, "ground_state": {"method": "r²SCAN", "program": "dft", "energy_above_hull_meV_per_atom": 0, "magnetic_order": "none"}, "notes_on_the_results": {"notes": ["Miller's ratio is the powder's d over the cube of the mean linear susceptibility. The run bounds its own numerical error at 0.01 pm/V in an entry of d.", "The remaining notes are on the crystal's structure and ground state.", "The ground state's band edges weren't searched for again with spin–orbit coupling, so its gap with that may be too wide."]}, "run_times": {"this_property": ["r²SCAN DFPT Raman tensors and χ⁽²⁾ with their ground state (46 atoms, 2×2×2 k-mesh, 4×4×4 k-mesh for the field's response in a reduced basis): 33 min on 16 vCPUs (Intel Xeon)."]}}